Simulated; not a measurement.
{"formula": "LiIO3", "space_group": "P4_2/n", "property": "phonon spectrum", "method": {"name": "harmonic phonons by finite displacements in r²SCAN", "program": "The DFT code for the forces and phonopy 4.13 for the interpolation, with our own scripts for the force constants and sums", "known_error": "In our tests of r²SCAN on insulators without moments, the highest optical frequency at Γ, without any longitudinal shift, was typically 1.3% from the measured one (91 crystals) and the entropy at 298 K 1.2% (62), with nine in ten within about 6 and 4%, but one soft polar mode was 30% too low."}, "notes": ["The force constants are from frozen waves at 6 distinct wavevectors, on a superlattice that is at least 12 Å across.", "The LO–TO splitting is from Born charges and ε∞ found by perturbation theory with r²SCAN.", "The optical frequencies at Γ are without the shift of the longitudinal modes.", "The sums over the modes are given whether or not the crystal survives to each temperature, and leave out anharmonicity and thermal expansion.", "An instability between the calculated wavevectors could be missed, as could a weak one to a uniform strain.", "The Debye temperature is that of a Debye spectrum with the same mean frequency, and can lie far from the usual one, which rests on the sound waves.", "The dispersion's lines are in the reciprocal axes of the conventional cell, and run from Γ up to the wave that doubles the primitive cell. A point with * is interpolated, which is least sure for the lowest branches, and can make a real mode imaginary. At ζ = 0 the longitudinal modes have their shift for that direction. Only the lowest and the highest modes are listed, and … stands for the rest.", "The values leave out spin–orbit coupling.", "The remaining notes are on the crystal's structure and ground state.", "The gap in r²SCAN is typically 20 to 30% too narrow, by our tests."], "structure": {"origin_choice": 2, "cell": {"a": 9.786, "c": 6.117}, "sites": [["Li", "8g", 0.069, 0.2282, 0.1017], ["I", "8g", 0.0328, 0.7424, 0.3823], ["O", "8g", 0.0556, 0.3431, 0.8384], ["O", "8g", 0.0823, 0.2977, 0.3948], ["O", "8g", 0.1192, 0.8338, 0.9364]], "relaxed_in": "r²SCAN", "starting_structure": "a measured one from the Crystallography Open Database"}, "values": {"has_imaginary_modes": false, "highest_frequency_cm-1": 850, "optical_frequencies_at_gamma_cm-1": [42, 43, 48, 48, 52, 52, 61, 61, 64, 66, 67, 74, 80, 85, 85, 90, 90, 90, 92, 103, 103, 106, 110, 116, 116, 117, 122, 123, 123, 144, 146, 146, 163, 163, 187, 203, 209, 224, 224, 229, 229, 233, 234, 241, 252, 267, 285, 285, 298, 298, 298, 299, 301, 310, 310, 311, 311, 312, 322, 324, 324, 325, 326, 331, 332, 332, 346, 348, 354, 401, 401, 401, 401, 413, 418, 422, 437, 453, 466, 466, 467, 470, 471, 485, 485, 500, 500, 504, 506, 506, 506, 509, 509, 758, 758, 760, 762, 762, 764, 764, 773, 778, 782, 782, 789, 789, 798, 800, 818, 818, 819, 822, 824, 824, 829, 829, 843], "highest_longitudinal_frequency_at_gamma_cm-1": 848, "frequencies_at_zone_boundary_cm-1": {"M": [25, 25, 35, 35, 39, 39, 50, 50, 52, 52, 60, 60, 64, 64, 70, 70, 82, 82, 87, 87, 99, 99, 109, 109, 115, 115, 121, 121, 123, 123, 126, 126, 138, 138, 168, 168, 171, 171, 197, 197, 227, 227, 230, 230, 236, 236, 240, 240, 277, 277, 285, 285, 303, 303, 305, 305, 308, 308, 314, 314, 318, 318, 324, 324, 336, 336, 336, 336, 340, 340, 342, 342, 397, 397, 409, 409, 414, 414, 433, 433, 464, 464, 464, 464, 469, 469, 488, 488, 501, 501, 505, 505, 507, 507, 521, 521, 761, 761, 763, 763, 764, 764, 767, 767, 775, 775, 790, 790, 799, 799, 817, 817, 819, 819, 823, 823, 824, 824, 848, 848], "X": [27, 27, 37, 37, 45, 45, 50, 50, 52, 52, 58, 58, 62, 62, 69, 69, 83, 83, 99, 99, 102, 102, 105, 105, 108, 108, 110, 110, 118, 118, 126, 126, 145, 145, 152, 152, 187, 187, 196, 196, 227, 227, 230, 230, 237, 237, 248, 248, 275, 275, 290, 290, 296, 296, 302, 302, 306, 306, 318, 318, 318, 318, 323, 323, 330, 330, 338, 338, 341, 341, 347, 347, 401, 401, 404, 404, 414, 414, 434, 434, 453, 453, 468, 468, 481, 481, 487, 487, 502, 502, 505, 505, 507, 507, 517, 517, 759, 759, 761, 761, 766, 766, 768, 768, 780, 780, 785, 785, 799, 799, 818, 818, 819, 819, 823, 823, 828, 828, 846, 846], "A": [39, 39, 48, 49, 50, 54, 61, 61, 61, 65, 65, 73, 76, 76, 76, 78, 81, 90, 91, 96, 98, 98, 108, 111, 111, 120, 126, 126, 127, 127, 128, 134, 134, 150, 159, 174, 174, 180, 180, 189, 207, 207, 230, 230, 239, 244, 244, 250, 281, 296, 296, 298, 298, 298, 302, 302, 309, 309, 326, 326, 330, 330, 332, 334, 340, 340, 345, 348, 352, 352, 356, 358, 372, 375, 375, 384, 398, 398, 403, 407, 447, 448, 454, 454, 457, 459, 462, 462, 514, 520, 520, 520, 527, 527, 538, 550, 761, 761, 763, 764, 766, 766, 772, 772, 778, 783, 792, 792, 799, 799, 814, 814, 817, 820, 820, 828, 828, 834, 846, 848], "Z": [41, 41, 49, 49, 56, 56, 58, 58, 60, 60, 69, 69, 73, 73, 82, 82, 88, 88, 96, 96, 98, 98, 105, 105, 114, 114, 126, 126, 130, 130, 133, 133, 144, 144, 154, 154, 155, 155, 209, 209, 218, 218, 223, 223, 240, 240, 252, 252, 288, 288, 294, 294, 299, 299, 305, 305, 310, 310, 316, 316, 320, 320, 341, 341, 342, 342, 342, 342, 353, 353, 370, 370, 379, 379, 379, 379, 381, 381, 406, 406, 448, 448, 453, 453, 460, 460, 467, 467, 518, 518, 518, 518, 527, 527, 546, 546, 759, 759, 761, 761, 766, 766, 778, 778, 781, 781, 789, 789, 798, 798, 817, 817, 818, 818, 828, 828, 836, 836, 838, 838], "R": [42, 42, 47, 47, 56, 56, 59, 59, 62, 62, 69, 69, 73, 73, 81, 81, 90, 90, 95, 95, 99, 99, 102, 102, 116, 116, 122, 122, 127, 127, 128, 128, 145, 145, 156, 156, 188, 188, 188, 188, 208, 208, 231, 231, 237, 237, 251, 251, 288, 288, 298, 298, 299, 299, 304, 304, 307, 307, 318, 318, 326, 326, 336, 336, 343, 343, 344, 344, 352, 352, 361, 361, 378, 378, 381, 381, 386, 386, 406, 406, 449, 449, 456, 456, 458, 458, 463, 463, 516, 516, 522, 522, 525, 525, 546, 546, 760, 760, 764, 764, 768, 768, 773, 773, 782, 782, 789, 789, 795, 795, 815, 815, 820, 820, 825, 825, 839, 839, 840, 840]}, "dispersion_cm-1": {"(ζ, 0, 0)": {"ζ = 0": [0, 0, 0, 42, 43, 48, 51, 52, 52, 61, 61, 63, 66, 67, 74, 80, 85, 85, 90, 90, "…", 822, 824, 829, 829, 843, 848], "ζ = 1/4*": [14, 19, 24, 37, 44, 49, 50, 53, 55, 55, 56, 63, 65, 66, 71, "…", 826, 827, 829, 844, 847], "ζ = 1/2": [27, 27, 37, 37, 45, 45, 50, 50, 52, 52, 58, 58, 62, 62, 69, 69, 83, 83, 99, 99, 102, 102, 105, 105, 108, 108, 110, 110, 118, 118, "…", 818, 818, 819, 819, 823, 823, 828, 828, 846, 846]}, "(ζ, ζ, 0)": {"ζ = 0": [0, 0, 0, 42, 43, 48, 51, 52, 52, 61, 61, 63, 66, 67, 74, 80, 85, 85, 90, 90, "…", 822, 824, 829, 829, 843, 848], "ζ = 1/4*": [14, 18, 32, 40, 45, 47, 50, 50, 52, 55, 57, 62, 62, 65, 69, "…", 825, 825, 827, 845, 848], "ζ = 1/2": [25, 25, 35, 35, 39, 39, 50, 50, 52, 52, 60, 60, 64, 64, 70, 70, 82, 82, 87, 87, 99, 99, 109, 109, 115, 115, 121, 121, 123, 123, "…", 817, 817, 819, 819, 823, 823, 824, 824, 848, 848]}, "(0, 0, ζ)": {"ζ = 0": [0, 0, 0, 42, 43, 48, 48, 52, 52, 61, 61, 63, 67, 68, 74, 80, 85, 85, 90, 90, 92, 93, "…", 822, 824, 824, 829, 829, 842, 843], "ζ = 1/4*": [23, 23, 46, 46, 47, 50, 52, 64, 65, 65, 68, 70, 70, 72, 75, 77, 83, 83, 95, 95, 97, "…", 823, 824, 833, 833, 840, 843], "ζ = 1/2": [41, 41, 49, 49, 56, 56, 59, 59, 60, 60, 69, 69, 73, 73, 82, 82, 89, 89, 96, 96, 98, 98, 105, 105, 114, 114, 126, 126, 130, 130, "…", 817, 817, 818, 818, 828, 828, 836, 836, 838, 838]}}, "density_of_states": {"bin_width_cm-1": 50, "percent_of_modes": [4, 14, 11, 4, 7, 5, 14, 5, 4, 6, 7, 0, 0, 0, 0, 12, 8, 0]}, "mean_frequency_cm-1": 364, "mean_frequency_by_element_cm-1": {"Li": 403, "I": 189, "O": 409}, "debye_temperature_of_the_mean_frequency_K": 698, "widest_gap_cm-1": 208, "branch_groups": [{"branches": 48, "range_cm-1": [0, 253], "kinetic_energy_percent": {"O": 55, "I": 40}}, {"branches": 40, "range_cm-1": [267, 488], "kinetic_energy_percent": {"O": 56, "Li": 38}}, {"branches": 8, "range_cm-1": [500, 550], "kinetic_energy_percent": {"Li": 73, "O": 24}}, {"branches": 14, "range_cm-1": [758, 800], "kinetic_energy_percent": {"O": 88, "I": 12}}, {"branches": 10, "range_cm-1": [814, 850], "kinetic_energy_percent": {"O": 90}}], "zero_point_energy_meV_per_atom": 67.7, "vibrational_free_energy_meV_per_atom": {"50 K": 67, "100 K": 64, "200 K": 52, "298 K": 32, "600 K": -64, "1000 K": -247}, "vibrational_entropy_J_per_K_mol_atoms": {"50 K": 3.0, "100 K": 7.7, "200 K": 16.0, "298 K": 22.8, "600 K": 37.5, "1000 K": 49.6}, "isochoric_heat_capacity_J_per_K_mol_atoms": {"50 K": 4.7, "100 K": 9.0, "200 K": 15.2, "298 K": 18.7, "600 K": 22.9, "1000 K": 24.1}, "isochoric_specific_heat_at_298_K_J_per_g_K": 0.515, "mean_on_site_force_constant_N_per_m": {"Li": 72, "I": 650, "O": 229}, "rms_displacement_along_one_axis_at_298_K_Å": {"Li": 0.15, "I": 0.119, "O": 0.161}, "rms_displacement_along_one_axis_at_0_K_Å": {"Li": 0.086, "I": 0.04, "O": 0.072}, "rms_displacement_by_axis_at_298_K_Å": {"Li": {"c": 0.123, "perpendicular to c": 0.161}, "I": {"c": 0.12, "perpendicular to c": 0.119}, "O": {"c": 0.159, "perpendicular to c": 0.162}}}, "measured": ["Measured on LiIO3 (hexagonal, P63): Debye temperature 311.2 K (298 K, from elastic constants, Hill average of measured adiabatic single-crystal elastic constants).", "Measured on LiIO3 (hexagonal, P63): heat capacity 106 J/(mol K).", "Measured on LiIO3 (P63): highest zone-centre phonon 848 cm⁻¹ (single crystal, E1 polar mode, Raman)."], "ground_state": {"method": "r²SCAN", "program": "dft", "energy_above_hull_meV_per_atom": 0, "magnetic_order": "none"}, "notes_on_the_results": {"notes": ["The zone's boundary is listed only where a wave doubles the cell. The softest mode there has 64% of its kinetic energy on I and 33% on O, and moves the atoms mostly along c. O moves furthest."]}, "run_times": {"this_property": ["r²SCAN single point (40 atoms, 16 k-points): 29 s on 4 vCPUs (Intel Xeon).", "r²SCAN single point, 136 runs: from 8 s (40 atoms, 16 k-points) to 51 s (80 atoms, 8 k-points) on 16 vCPUs, summing to 53 min.", "r²SCAN DFPT permittivity and Born charges with their ground state (40 atoms, 16 k-points, further k-points of its own for the field's response): 13 s on 16 vCPUs (AMD EPYC).", "phonopy, phonon spectrum and thermal properties from given force constants (40 atoms): 7 s on 4 vCPUs (AMD EPYC).", "phonopy, phonon density of states from given force constants (40 atoms): 3 s on 4 vCPUs (AMD EPYC).", "phonopy, phonon dispersion from given force constants (40 atoms): 3 s on 4 vCPUs (AMD EPYC).", "Together these used 14 vCPU-hours."]}}